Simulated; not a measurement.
{"formula": "Sc5Ga3", "space_group": "P6_3/mcm", "property": "relaxed structure and ground state", "method": {"name": "PBE", "program": "dft", "in_general": "The crystal is relaxed with density functional theory in a plane-wave PAW code, using PBE, a GGA functional, with spin. DFT starts from a learned potential's guess (PET-MAD or PET-OMat) where that lies near the starting structure, and from the starting structure too where the guess goes far. A few collinear magnetic orders are tried wherever a moment survives, and the relaxation keeps the starting symmetry unless such an order lowers it. All this is at 0 K, for perfectly ordered crystals, without zero-point energy, spin–orbit coupling, a Hubbard U or long-range dispersion forces."}, "values": {"volume_Å3_per_atom": 21.17, "density_g_per_cm3": 4.25, "formation_energy_eV_per_atom": -0.523, "band_gap_eV": 0.0, "magnetic_order": "none"}, "structure": {"cell": {"a": 8.109, "c": 5.949}, "sites": [["Sc", "4d", "1/3", "2/3", 0], ["Sc", "6g", 0.242, 0, 0.25], ["Ga", "6g", 0.6008, 0, 0.25]], "relaxed_in": "PBE", "starting_structure": "a calculated one from the Materials Project", "before_relaxation": {"space_group": "P6_3/mcm", "cell": {"a": 8.092, "c": 5.948}, "sites": [["Sc", "4d", "1/3", "2/3", 0], ["Sc", "6g", 0.2447, 0, 0.25], ["Ga", "6g", 0.603, 0, 0.25]]}}, "notes_on_the_results": {"notes": ["Relaxed Sc₅Ga₃: space group P6_3/mcm, 16 atoms in the primitive cell, 21.17 Å³ per atom, 4.25 g/cm³", "Neighbours: Sc1 has 6 Ga at 2.89 Å and 8 Sc (2 at 2.97 and 6 at 3.47 Å). Sc2 has 5 Ga (2 at 2.82, 1 at 2.91 and 2 at 3.24 Å) and 10 Sc (2 at 3.40, 4 at 3.47 and 4 at 3.56 Å). Ga has 9 Sc at 2.82 to 3.24 Å. The shortest Ga–Ga distance is 3.39 Å.", "Formation energy: −0.523 eV per atom, from hcp Sc (space group P6_3/mmc) and α-Ga (space group Cmce).", "Magnetism: no moments. No lower state came from starting with parallel or opposed spins.", "Band gap (PBE): none, so it is a metal. The density of states at the Fermi level, averaged over about 0.1 eV, is 1.29 per eV per atom."]}, "run_times": {"this_calculation": ["The learned potential PET-MAD, first guess at the structure, which DFT may not use (16 atoms): 12 s on 4 vCPUs (Intel Xeon).", "PBE single point, 13 runs (16 atoms): from 15 s (150 k-points, light settings) to 76 s (150 k-points, spin-polarised, light settings) on 4 vCPUs, summing to 6.9 min.", "PBE single point, 5 runs (spin-polarised, light settings): from 28 s to 2.4 min (both of those: 32 atoms, 108 k-points) on 16 vCPUs, summing to 4.6 min.", "PBE relaxation (16 atoms, 150 k-points, 5 steps): 15 s on 16 vCPUs (AMD EPYC).", "PBE single point with band energies (16 atoms, 175 k-points, bands at 78 k-points): 7 s on 16 vCPUs (AMD EPYC).", "Together these used 1.8 vCPU-hours."]}}